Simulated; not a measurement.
{"material": "amorphous P₀.₉Ga₀.₁O₂.₄ on Ge", "family": "amorphous insulators on silicon, germanium and other cubic channels", "design": {"channel": "Ge", "host": "P", "guest": "Ga", "share": 0.1, "nitrogen": 0}, "what": "one cell of amorphous P₀.₉Ga₀.₁O₂.₄", "formula": "Ga3O77P29", "method": "Quenched from the melt with the learned potential PET-MAD, which also gave the vibrations, and relaxed with its cell in r²SCAN (our DFT code). The gap with vibrations is from one snapshot, so its difference from the gap at rest is noisy. A gap is at Γ. It passes over one filled level for every 20 anions, and up to as many empty ones that are spread over fewer than ten atoms. The optical permittivity is from r²SCAN in VASP.", "check_against_measurements": {"summary": "This method failed its check, against internal photoemission from one group on 12 channels and photoemission from seven groups on silicon. Between channels, a change in the insulator's conduction edge over the channel's valence edge was 0.68 eV off (root mean square), where 0.5 was allowed and predicting no change gives 0.70. A change of insulator was 0.69 eV off for electrons, against 0.64, and 0.87 for holes, against 0.92. Without silica, both were about twice as far off as predicting no change. Against internal photoemission, the conduction edges of insulators other than silica lay 0.5 eV too low on silicon, on average, and 0.5 eV too high on germanium. Barriers for holes were 0.7 eV too high on average, and Al₂O₃'s and HfO₂'s on silicon 0.9 to 2.3 eV too high. Nine of the alloy channels weren't compared, SiGe among them. The channel's gap, which the barrier for electrons subtracts, is unchecked, as are the density, the permittivity and the bonds.", "properties": {}}, "caveats": ["By our own rule, a cell is partly crystallised if its cations' strongest Bragg peak is over half a perfect crystal's. Glassy ones have 0.15 to 0.4 of it, and some lie between.", "The hybrid's gaps of these glasses can miss those of real films by about 2 eV either way. Silica's is 9.9 eV against a measured 8.9 (Afanas'ev and Stesmans, 2000)."], "quench_ps": 14.1, "partly_crystallised": false, "density_g_cm3": 2.02, "optical_permittivity_zz": 1.96, "gap_ev": {"r2scan": 4.356, "hse06": 5.536, "dielectric_dependent_pbe0": 9.153, "dielectric_dependent_pbe0_with_vibrations": 8.349}, "cations": {"Ga": {"anions_around": 5.0, "median_bond_angstrom": 1.924}, "P": {"anions_around": 4.0, "median_bond_angstrom": 1.562}}, "largest_force_left_ev_angstrom": 0.58, "structure_from_learned_potential": {"lattice_angstrom": [[13.078, 0.0, 0.0], [0.0, 13.078, 0.0], [0.0, 0.0, 13.078]], "sites_fractional": [["O", 0.5819, 0.8075, 0.5262], ["O", 0.6039, 0.2546, 0.54], ["O", 0.4521, 0.2624, 0.9047], ["O", 0.5735, 0.0895, 0.4557], ["O", 0.9934, 0.2807, 0.3992], ["O", 0.2821, 0.0128, 0.6575], ["O", 0.7044, 0.9593, 0.5016], ["O", 0.2112, 0.6226, 0.3334], ["P", 0.0539, 0.5669, 0.8357], ["O", 0.2786, 0.534, 0.6739], ["P", 0.6682, 0.8531, 0.5811], ["O", 0.8277, 0.5051, 0.1675], ["O", 0.1193, 0.4142, 0.3491], ["P", 0.4871, 0.585, 0.0921], ["P", 0.5522, 0.2134, 0.4447], ["O", 0.7762, 0.7964, 0.5481], ["P", 0.2946, 0.1262, 0.0898], ["O", 0.1468, 0.3732, 0.0757], ["O", 0.2771, 0.3966, 0.2166], ["O", 0.7546, 0.614, 0.4741], ["P", 0.812, 0.684, 0.5374], ["P", 0.1809, 0.0276, 0.7591], ["P", 0.0223, 0.3649, 0.3201], ["O", 0.2816, 0.1668, 0.9722], ["O", 0.1097, 0.4734, 0.8164], ["O", 0.017, 0.4889, 0.1496], ["P", 0.8942, 0.6844, 0.7435], ["O", 0.8069, 0.2229, 0.409], ["O", 0.9541, 0.1414, 0.5264], ["O", 0.268, 0.0252, 0.122], ["Ga", 0.7141, 0.5693, 0.1138], ["O", 0.9315, 0.4405, 0.3135], ["O", 0.936, 0.7861, 0.7358], ["O", 0.0018, 0.8726, 0.546], ["O", 0.5812, 0.2494, 0.3436], ["O", 0.4336, 0.2155, 0.4731], ["P", 0.7313, 0.5991, 0.8813], ["O", 0.9597, 0.3404, 0.0282], ["O", 0.2181, 0.9582, 0.8373], ["Ga", 0.2669, 0.4045, 0.3645], ["O", 0.7996, 0.375, 0.8122], ["O", 0.1613, 0.1369, 0.7567], ["O", 0.0273, 0.31, 0.2125], ["P", 0.3809, 0.24, 0.9848], ["P", 0.9818, 0.7959, 0.4524], ["P", 0.191, 0.6843, 0.424], ["Ga", 0.6106, 0.381, 0.5986], ["O", 0.5217, 0.4561, 0.5208], ["O", 0.3754, 0.1023, 0.3251], ["O", 0.5938, 0.7535, 0.3125], ["P", 0.0282, 0.3768, 0.1057], ["O", 0.6912, 0.5355, 0.7915], ["P", 0.522, 0.8498, 0.2926], ["P", 0.2713, 0.5365, 0.5639], ["O", 0.7385, 0.4351, 0.6302], ["O", 0.6459, 0.6787, 0.9015], ["O", 0.3774, 0.5816, 0.5091], ["O", 0.6912, 0.7077, 0.0879], ["O", 0.5084, 0.6881, 0.0315], ["O", 0.3291, 0.341, 0.0372], ["O", 0.9482, 0.6309, 0.2656], ["O", 0.4338, 0.8278, 0.3718], ["P", 0.9247, 0.5317, 0.2233], ["P", 0.1034, 0.8905, 0.6091], ["O", 0.2595, 0.9066, 0.3115], ["O", 0.2734, 0.263, 0.3794], ["O", 0.9271, 0.8453, 0.3703], ["O", 0.7273, 0.0582, 0.3399], ["O", 0.7763, 0.194, 0.2076], ["O", 0.4098, 0.1741, 0.087], ["O", 0.7634, 0.5433, 0.9756], ["P", 0.2658, 0.0099, 0.5445], ["O", 0.2486, 0.4406, 0.502], ["O", 0.2731, 0.1164, 0.4937], ["O", 0.4948, 0.8723, 0.1886], ["O", 0.605, 0.8518, 0.9822], ["O", 0.2338, 0.2184, 0.1504], ["O", 0.0906, 0.7503, 0.4234], ["O", 0.975, 0.5919, 0.7454], ["O", 0.527, 0.6006, 0.3972], ["P", 0.3405, 0.1725, 0.4039], ["O", 0.0485, 0.6413, 0.9182], ["O", 0.9299, 0.6996, 0.5054], ["P", 0.3205, 0.8648, 0.3931], ["O", 0.3456, 0.9385, 0.4898], ["P", 0.6487, 0.0093, 0.4154], ["O", 0.4861, 0.6292, 0.2134], ["O", 0.5829, 0.518, 0.087], ["O", 0.6087, 0.3705, 0.7401], ["O", 0.3879, 0.5408, 0.0721], ["O", 0.5887, 0.9369, 0.3454], ["P", 0.9237, 0.1852, 0.4303], ["P", 0.7192, 0.4168, 0.748], ["P", 0.6155, 0.7448, 0.0053], ["P", 0.4565, 0.5162, 0.4481], ["O", 0.1593, 0.9643, 0.5193], ["P", 0.2492, 0.3361, 0.1258], ["O", 0.6761, 0.8894, 0.6855], ["O", 0.9138, 0.1138, 0.3299], ["O", 0.0845, 0.9719, 0.6919], ["O", 0.1898, 0.6222, 0.5263], ["O", 0.8257, 0.6636, 0.8412], ["O", 0.2776, 0.7671, 0.449], ["P", 0.797, 0.1518, 0.307], ["O", 0.6687, 0.5833, 0.263], ["O", 0.4046, 0.4547, 0.3656], ["P", 0.5737, 0.6363, 0.2925], ["O", 0.1635, 0.8004, 0.632], ["O", 0.8245, 0.6443, 0.6526]]}, "structure_after_r2scan": {"lattice_angstrom": [[13.809, -0.08, 0.225], [-0.08, 12.45, -0.354], [0.225, -0.354, 11.201]], "sites_fractional": [["O", 0.611, 0.8122, 0.5665], ["O", 0.5729, 0.2439, 0.5951], ["O", 0.4251, 0.3949, 0.7943], ["O", 0.5631, 0.0876, 0.4507], ["O", 0.9896, 0.2132, 0.4115], ["O", 0.2461, 0.0643, 0.7079], ["O", 0.6925, 0.9441, 0.4238], ["O", 0.2181, 0.5784, 0.3688], ["P", 0.9483, 0.4036, 0.7198], ["O", 0.2452, 0.5218, 0.7603], ["P", 0.6877, 0.8944, 0.5716], ["O", 0.8176, 0.4843, 0.2462], ["O", 0.1166, 0.3598, 0.3822], ["P", 0.5313, 0.5644, 0.0769], ["P", 0.5424, 0.2174, 0.4669], ["O", 0.7952, 0.8388, 0.5463], ["P", 0.3543, 0.1911, 0.9952], ["O", 0.126, 0.3569, 0.0459], ["O", 0.2472, 0.4232, 0.1976], ["O", 0.7632, 0.6326, 0.5061], ["P", 0.8262, 0.7189, 0.5482], ["P", 0.1357, 0.0995, 0.7981], ["P", 0.0273, 0.309, 0.3387], ["O", 0.3247, 0.2329, 0.8672], ["O", 0.9571, 0.3392, 0.6065], ["O", 0.9593, 0.4106, 0.1177], ["P", 0.9428, 0.6442, 0.7364], ["O", 0.7996, 0.2057, 0.4189], ["O", 0.9086, 0.0584, 0.5127], ["O", 0.3852, 0.0843, 0.0168], ["Ga", 0.7242, 0.554, 0.1761], ["O", 0.9401, 0.3863, 0.3369], ["O", 0.0386, 0.6921, 0.7324], ["O", 0.0114, 0.8686, 0.5748], ["O", 0.5882, 0.2727, 0.368], ["O", 0.4279, 0.2241, 0.4814], ["P", 0.7952, 0.6094, 0.9158], ["O", 0.9823, 0.2302, 0.9931], ["O", 0.1656, 0.0867, 0.9195], ["Ga", 0.2506, 0.4192, 0.375], ["O", 0.8319, 0.3802, 0.7776], ["O", 0.0991, 0.1908, 0.7394], ["O", 0.0405, 0.2583, 0.2068], ["P", 0.3774, 0.3501, 0.8974], ["P", 0.0088, 0.8022, 0.4475], ["P", 0.1987, 0.6683, 0.4595], ["Ga", 0.5863, 0.3825, 0.6499], ["O", 0.5131, 0.465, 0.5602], ["O", 0.3762, 0.0869, 0.3206], ["O", 0.5596, 0.763, 0.3175], ["P", 0.0202, 0.308, 0.0791], ["O", 0.7432, 0.5545, 0.8058], ["P", 0.4876, 0.8508, 0.2712], ["P", 0.2549, 0.5266, 0.6325], ["O", 0.715, 0.4363, 0.6163], ["O", 0.7375, 0.7161, 0.9376], ["O", 0.3636, 0.5725, 0.5892], ["O", 0.7178, 0.7022, 0.1589], ["O", 0.5736, 0.6744, 0.0277], ["O", 0.2895, 0.4107, 0.9728], ["O", 0.9876, 0.5731, 0.2618], ["O", 0.4193, 0.8666, 0.3874], ["P", 0.9267, 0.4784, 0.2411], ["P", 0.1022, 0.9153, 0.6413], ["O", 0.2385, 0.9043, 0.3273], ["O", 0.292, 0.2721, 0.3499], ["O", 0.9984, 0.8664, 0.3464], ["O", 0.6894, 0.0862, 0.2774], ["O", 0.7788, 0.2447, 0.1892], ["O", 0.432, 0.2934, 0.003], ["O", 0.7988, 0.5413, 0.0191], ["P", 0.2424, 0.0441, 0.5744], ["O", 0.2358, 0.4315, 0.546], ["O", 0.267, 0.1441, 0.506], ["O", 0.4409, 0.8271, 0.1601], ["O", 0.6476, 0.8635, 0.0608], ["O", 0.2685, 0.2413, 0.0845], ["O", 0.1042, 0.7293, 0.4397], ["O", 0.9239, 0.5302, 0.6786], ["O", 0.4843, 0.6237, 0.4378], ["P", 0.3425, 0.1791, 0.3963], ["O", 0.0084, 0.4163, 0.8245], ["O", 0.929, 0.7156, 0.4755], ["P", 0.306, 0.8725, 0.4133], ["O", 0.3156, 0.9523, 0.5309], ["P", 0.6276, 0.0169, 0.3632], ["O", 0.4879, 0.6025, 0.2124], ["O", 0.6174, 0.4939, 0.0992], ["O", 0.643, 0.3848, 0.8032], ["O", 0.4523, 0.5208, 0.007], ["O", 0.5571, 0.9538, 0.2794], ["P", 0.8984, 0.1335, 0.4215], ["P", 0.7371, 0.4324, 0.7485], ["P", 0.6678, 0.7498, 0.055], ["P", 0.4361, 0.519, 0.495], ["O", 0.1385, 0.0052, 0.5431], ["P", 0.2334, 0.3616, 0.0827], ["O", 0.6964, 0.991, 0.6502], ["O", 0.8754, 0.0915, 0.2845], ["O", 0.0696, 0.9882, 0.7505], ["O", 0.1934, 0.628, 0.5874], ["O", 0.8989, 0.6422, 0.8728], ["O", 0.2859, 0.7534, 0.456], ["P", 0.7809, 0.1679, 0.2799], ["O", 0.6422, 0.5804, 0.3249], ["O", 0.3899, 0.4554, 0.3949], ["P", 0.5494, 0.6372, 0.3229], ["O", 0.1804, 0.84, 0.6513], ["O", 0.8599, 0.7149, 0.6831]]}, "run_times": ["r²SCAN and HSE06 on the channel's crystal in our DFT code (8 atoms): 44 s on 16 vCPUs (Intel Xeon).", "melt, quench and vibrations of the glass with PET-MAD, 6 runs (109 atoms): 1,324 to 4,031 s each on 4 vCPUs (AMD EPYC, Intel Xeon).", "r²SCAN relaxation of the glass in our DFT code, 6 runs (109 atoms): 533 to 1,363 s each on 16 vCPUs (AMD EPYC, Intel Xeon).", "levels of the glass in our DFT code, once with HSE06 and twice with dielectric-dependent PBE0, 6 runs (109 atoms): 267 to 585 s each on 16 vCPUs (AMD EPYC, Intel Xeon).", "melt and quench of the insulator on the channel with PET-MAD, 10 runs (240 atoms): 1,392 to 3,915 s each on 16 vCPUs (AMD EPYC).", "r²SCAN relaxation of the stack in our DFT code, 10 runs (240 atoms): 289 to 1,195 s each on 16 vCPUs (AMD EPYC, Intel Xeon)."]}